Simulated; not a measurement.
{"formula": "Si3N4", "space_group": "P6_3/m", "property": "thermal expansion", "method": {"name": "the quasi-harmonic approximation to first order (Grüneisen's relation), by finite displacements in r²SCAN", "program": "The DFT code for the forces and stresses, with our own scripts for the phonons and their sums", "known_error": "In our test of r²SCAN on 31 insulators without moments, mostly simple and all bonded in three dimensions, the mean coefficient near 300 K was typically 9% from the measured one, and nine in ten were within 20%, while the seven whose axes were compared, all uniaxial, were typically 1 × 10⁻⁶/K off along an axis and 4 at worst, which a crystal that expands more may exceed."}, "notes": ["The phonons are frozen waves at 3 special wavevectors, in supercells of up to 56 atoms, with the crystal pulled and pushed by up to 0.8%.", "The modes and the stiffness are kept as at 0 K, so above 300 K a real crystal's coefficient usually rises further than these do.", "The full quasi-harmonic approximation, which lets the crystal soften as it swells, tends to overshoot in insulators. Here it takes each frequency as a straight line in the strain, which raised its value by 1 to 8% in our test on seven cubic crystals.", "Left out are defects, melting and other changes of phase, and any anharmonicity beyond the modes' shift with strain.", "A mean coefficient is over the directions, and at one temperature unless a range is named. The bulk moduli are Reuss's bound. Those at 0 and 300 K are the static lattice's at those temperatures' volumes, so they have only the softening that comes from swelling. The modes are grouped by frequency, and their Grüneisen parameters are weighted by heat capacity. Those, the thermal pressures and any compliances are at the volume of 0 K with zero-point motion, and the mean coefficient is the thermal pressure over three times the modulus there.", "The remaining notes are on the crystal's structure and ground state.", "The gap in r²SCAN is typically 20 to 30% too narrow, by our tests."], "caution": "Some of these results are doubtful; see the notes after them.", "values": {"mean_linear_expansion_at_300_K_1e-6_per_K": 1.1, "expansion_by_axis_at_300_K_1e-6_per_K": {"a": 1.0, "b": 1.0, "c": 1.4}, "thermal_pressure_by_axis_at_300_K_MPa_per_K": {"a": 0.77, "b": 0.77, "c": 1.0}, "compliances_at_0_K_per_TPa": {"S11 + S12": 1.72, "S13": -0.34, "S33": 1.92}, "mean_linear_expansion_by_temperature_1e-6_per_K": {"100 K": null, "200 K": 0.3, "300 K": 1.1, "400 K": 1.8, "500 K": 2.3, "700 K": 2.9, "1000 K": 3.3, "1300 K": 3.5}, "mean_linear_expansion_from_300_to_1000_K_1e-6_per_K": 2.6, "fully_quasi_harmonic_expansion_at_300_K_1e-6_per_K": 1.1, "mean_gruneisen_parameter_at_300_K": 0.4, "mean_frequency_by_third_of_the_modes_cm-1": {"lowest": 311, "middle": 608, "highest": 944}, "gruneisen_parameter_by_third_of_the_modes": {"lowest": -0.1, "middle": 0.7, "highest": 1.4}, "part_of_mean_expansion_by_third_of_the_modes_1e-6_per_K": {"lowest": -0.1, "middle": 0.6, "highest": 0.6}, "thermal_pressure_at_300_K_MPa_per_K": 0.84, "zero_point_swelling_percent_of_volume": 0.7, "volume_at_300_K_Å3_per_atom": 10.47, "density_at_300_K_g_per_cm3": 3.18, "static_bulk_modulus_GPa": 255, "bulk_modulus_at_0_K_GPa": 249, "bulk_modulus_at_300_K_GPa": 249, "heat_capacity_at_constant_pressure_at_300_K_J_per_K_mol_atoms": 13.1, "specific_heat_at_300_K_J_per_g_K": 0.656}, "measured": ["The measured bulk modulus is 270 GPa (quoted by Xu et al., Physical Review B, 2011).", "Measured: Grüneisen parameter 0.63 (β, high temperature).", "Measured: Grüneisen parameter 0.72 (β).", "Measured: bulk modulus 259 GPa (single crystal, from elastic constants measured by Brillouin scattering).", "Measured: bulk modulus 236 GPa (β).", "Measured: bulk modulus 234 GPa (β).", "Measured: density 3.2 g/cm³ (ceramic, hot-pressed, >95% Si3N4).", "Measured: density 3.19 g/cm³ (β, hexagonal, theoretical density).", "Measured: density 3.187 g/cm³ (β, calculated from lattice constants).", "Measured: heat capacity 100 J/(mol K) (β).", "Measured: heat capacity 98 J/(mol K) (ceramic, hot-pressed, Si3N4 > 95%).", "Measured: linear thermal expansion coefficient 3.3 10⁻⁶/K (phenacite type, ceramic).", "Measured: linear thermal expansion coefficient 3.23 10⁻⁶/K (β, in the basal plane, 273 to 1273 K).", "Measured: linear thermal expansion coefficient 2.84 10⁻⁶/K (β, single crystal, along c).", "Measured: linear thermal expansion coefficient 2.6 10⁻⁶/K (β, ceramic, 293 to 1273 K, hot-pressed).", "Measured: linear thermal expansion coefficient 3.37 10⁻⁶/K (β, hexagonal, along c).", "Measured: linear thermal expansion coefficient 3 10⁻⁶/K (β, 298 to 1273 K).", "Measured: volume 10.39 Å³/atom (200 K, diffraction).", "Measured: volume 10.39 Å³/atom (150 K, diffraction)."], "structure": {"cell": {"a": 7.606, "c": 2.906}, "sites": [["Si", "6h", 0.1754, 0.406, 0.25], ["N", "2c", "1/3", "2/3", 0.25], ["N", "6h", 0.3303, 0.2991, 0.25]], "relaxed_in": "r²SCAN", "starting_structure": "a measured one from the Crystallography Open Database"}, "ground_state": {"method": "r²SCAN", "program": "dft", "energy_above_hull_meV_per_atom": 0, "magnetic_order": "none"}, "notes_on_the_results": {"notes": ["As a check, a set that samples the zone more coarsely (one special wavevector, in a supercell of 56 atoms) gives a mean coefficient of 1.2 × 10⁻⁶/K and a mean Grüneisen parameter of 0.42. Along an axis the two sets' coefficients differ by up to 0.1 × 10⁻⁶/K. Both sets were chosen by the learned potentials PET-OMAD and PET-MAD, which give 0.9 and 1.8 × 10⁻⁶/K for the mean coefficient, on structures that the potentials relaxed and DFT didn't.", "At 100 K these wavevectors give a mean coefficient of −0.1 × 10⁻⁶/K, which may be far off and isn't counted as a result, since they stand poorly for the lowest modes.", "In the coarser set of wavevectors, the Grüneisen parameters of the groups of modes differ by up to 0.01, and their mean frequencies by up to 4%.", "Modes with a negative Grüneisen parameter cancel 19% of what the rest adds to the mean coefficient. In the coarser set that share is 21%.", "In DFT the crystal passes our test of stability at the wavevectors that give these numbers, near the volume that zero-point motion gives it. It is stable throughout the zone in the learned potentials PET-OMAD, PET-MAD and PET-OMat, on structures that the potentials relaxed and DFT didn't.", "A separate calculation of its harmonic spectrum, by frozen waves, found no imaginary mode at its own wavevectors."]}, "run_times": {"this_property": ["The learned potential PET-OMAD, relaxation, and quasi-harmonic phonons in supercells (14-atom unit cell): 2.5 min on 4 vCPUs (AMD EPYC).", "The learned potential PET-MAD, relaxation, and quasi-harmonic phonons in supercells (14-atom unit cell): 3.5 min on 4 vCPUs (AMD EPYC).", "The learned potential PET-OMat, relaxation, and quasi-harmonic phonons in supercells (14-atom unit cell): 2.1 min on 4 vCPUs (Intel Xeon).", "r²SCAN single point, 107 runs: from 3 s (14 atoms, 176 k-points) to 53 s (28 atoms, 36 k-points) on 4 vCPUs, summing to 45 min.", "r²SCAN single point, 71 runs: from 5 s (28 atoms, 36 k-points) to 38 s (56 atoms, 18 k-points) on 16 vCPUs, summing to 19 min.", "Together these used 8.5 vCPU-hours."]}}